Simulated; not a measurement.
{"series": "Bi adatoms on θ-TaN(0001), with different endings", "what_changes": "the surface's ending", "about": "These values are gathered from the members' own records, and the series may have further members that aren't given here. A pair of members is compared in the methods that have both. The methods disagree on it if two put it in opposite orders, each by more than any stated margin, and it's otherwise too close to tell if one is within that margin. Signs are counted likewise. A percentage is null where the mean size is within the margin. Agreement between methods doesn't show that they're right.", "quantities": [{"quantity": "barrier for hopping, in the easiest direction, in eV", "methods_and_checks": ["Plane-wave PAW in the DFT code. Sites and paths were searched on a learned potential that was corrected to each member's first method, and were converged in every semilocal one, while any hybrid's values are single points. A barrier for hopping is the highest saddle on the lowest route that was found from the adatom's lowest site to a copy of it, less that site's energy. On flat faces, mostly of metals, r²SCAN+rVV10's barriers have a median error of 26% against 87 measurements, which misses our mark of 20%. Only 9 of them weren't on metals."], "members": [{"member": "bare θ-TaN(0001), ending in Ta", "note": "Its own record lists a doubt.", "rev-vdW-DF2": 0.453, "r²SCAN+rVV10": 0.405, "RPBE": 0.401}, {"member": "θ-TaN(0001), with a full layer of NH in the places of the next N", "note": "Its own record lists a doubt. Its lowest site has opened a bond of the surface's caps.", "rev-vdW-DF2": 1.204, "r²SCAN+rVV10": 1.317, "RPBE": 1.197}], "agreement": {"margin": 0.02, "all methods": {"on_each_member's_sign": {"agree": 2, "disagree": 0}, "on_each_pair's_order": {"agree": 1, "disagree": 0}}, "r²SCAN+rVV10 against rev-vdW-DF2": {"on_each_member's_sign": {"agree": 2, "disagree": 0}, "on_each_pair's_order": {"agree": 1, "disagree": 0}, "mean_difference": 0.0325, "mean_absolute_difference_as_percent_of_the_mean_size": 9.7, "mean_absolute_difference_in_changes_between_members_as_percent_of_their_mean_size": 21.4}, "RPBE against rev-vdW-DF2": {"on_each_member's_sign": {"agree": 2, "disagree": 0}, "on_each_pair's_order": {"agree": 1, "disagree": 0}, "mean_difference": -0.0295, "mean_absolute_difference_as_percent_of_the_mean_size": 3.6, "mean_absolute_difference_in_changes_between_members_as_percent_of_their_mean_size": 6.0}}}, {"quantity": "adsorption energy, in eV", "methods_and_checks": ["Plane-wave PAW in the DFT code. Sites and paths were searched on a learned potential that was corrected to each member's first method, and were converged in every semilocal one, while any hybrid's values are single points. An adsorption energy is from the clean slab and the free atom, and is negative where the atom binds. Against 26 measured adsorption energies of metal atoms, nearly all on metals, r²SCAN+rVV10's median error is 26% (0.53 eV; always guessing the measured median gives 15%), and it binds too strongly in 21. That misses our mark of 10%."], "members": [{"member": "bare θ-TaN(0001), ending in Ta", "note": "Its own record lists a doubt.", "rev-vdW-DF2": -4.762, "r²SCAN+rVV10": -4.677, "RPBE": -4.058}, {"member": "θ-TaN(0001), with a full layer of NH in the places of the next N", "note": "Its own record lists a doubt. Its lowest site has opened a bond of the surface's caps.", "rev-vdW-DF2": -1.016, "r²SCAN+rVV10": -0.76, "RPBE": -0.196}], "agreement": {"margin": 0.02, "all methods": {"on_each_member's_sign": {"agree": 2, "disagree": 0}, "on_each_pair's_order": {"agree": 1, "disagree": 0}}, "r²SCAN+rVV10 against rev-vdW-DF2": {"on_each_member's_sign": {"agree": 2, "disagree": 0}, "on_each_pair's_order": {"agree": 1, "disagree": 0}, "mean_difference": 0.17, "mean_absolute_difference_as_percent_of_the_mean_size": 5.9, "mean_absolute_difference_in_changes_between_members_as_percent_of_their_mean_size": 4.6}, "RPBE against rev-vdW-DF2": {"on_each_member's_sign": {"agree": 2, "disagree": 0}, "on_each_pair's_order": {"agree": 1, "disagree": 0}, "mean_difference": 0.762, "mean_absolute_difference_as_percent_of_the_mean_size": 26.4, "mean_absolute_difference_in_changes_between_members_as_percent_of_their_mean_size": 3.1}}}]}